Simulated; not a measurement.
{"property": "adsorption energy", "adsorbate": "Ti(OMe)4", "adsorbate_name": "tetramethoxotitanium", "adsorbate_formula": "C4H12O4Ti", "surface": "a free monolayer of MoS₂", "series": ["Adsorption of compounds of Ti on a free monolayer of MoS₂, changing the ligands"], "definition": "The energy of the slab with one adsorbate, less those of the relaxed clean slab and the free adsorbate, so that a negative one means binding. It has no zero-point, thermal or spin–orbit term.", "method": "Plane-wave PAW DFT, with a dipole correction and Gaussian smearing of 0.01 eV, extrapolated to none. r²SCAN+rVV10 relaxed the slabs at a cutoff of 570 eV with a shifted 2×2 mesh. rev-vdW-DF2, RPBE-D3, HSE06-D3 and ωB97M-V are self-consistent single points on those structures, at 510 eV (570 for ωB97M-V). D3 is the dftd3 library's, with zero damping for RPBE and Becke–Johnson damping for HSE06. The free adsorbate is in a box, at Γ, relaxed from a conformer that the learned potential OrbMol chose. The DFT code's cutoffs are the middle of a smooth edge, and its single points have its search for lower electronic states. The slab's runs have no spin, and that with the adsorbate was tested for a magnetic state.", "slab": "The sheet has the bulk crystal's lattice, and one atom is held so that it can't drift. Its cell has 32 S and 16 Mo, and one adsorbate on one side, which is 0.72 per nm².", "search": "The learned potential PET-MAD with D3 and another learned potential proposed poses from 240 starts and 48 further moves. DFT took a few steps in 10 trials, and went on to relax 4. The search was for the whole molecule, and didn't look for its reactions, whose products may lie much lower. Starts were put in contact, so a barrier may lie between the gas and a structure here.", "known_errors": "Against 9 measured energies of hydrocarbons, N₂ and CO on graphite or graphene, r²SCAN+rVV10 passed our check. It missed them by 0.01 eV on average (3% of their mean), and changes between like cases by 0.02 eV (7%). The other methods' errors in the energies were 6% in rev-vdW-DF2 and 6% in RPBE-D3. None of those adsorbates had Ti, so this case counts as unchecked. In 76 adsorptions of molecules on silicon and, less often, its oxide and nitride, mostly weak ones, the mean differences from our values corrected to CCSD(T) were 8% (0.05 eV) for r²SCAN+rVV10, 10% for rev-vdW-DF2, 12% for ωB97M-V, 15% for RPBE-D3 and 17% for HSE06-D3. In 70 random cases, two searches that were at least as thorough as this one differed by over 0.05 eV in five (by up to 1.2 eV, or about 50%), and in a sixth only one of them found a minimum with the molecule whole. So a lower structure is missed in a few per cent or more. In 25 cases, 1.3 to 2 times the area moved the energy by 0.02 eV on average (1%), and 0.19 at most. In 27 cases on nine crystalline faces, a slab half as thick again moved it by 0.01 eV on average (1%) and 0.08 at most, but on rutile TiO₂(110) the thickness moved it by up to 0.3 eV (12%).", "notes": ["The energies count from a single molecule, but its vapour can be largely dimers or larger clusters, from which it would bind less strongly."], "adsorption_energy_eV": {"r²SCAN+rVV10": -0.63, "rev-vdW-DF2": -0.57, "RPBE-D3": -0.63, "HSE06-D3": -0.91, "ωB97M-V": -0.75}, "agreement": "The 5 functionals agree on the sign. They span 0.34 eV, or 54% of r²SCAN+rVV10's value.", "log10_of_the_desorption_rate_per_s": {"about": "Only an estimate, which takes the binding energy for the barrier. Its prefactor of 1e16 per second is assumed, and could be off by two or three powers of ten. Each 0.1 eV of error in the energy is about another, and r²SCAN+rVV10 mostly binds too strongly, so the true rate is probably higher, and may lie outside the range. A reaction may come first.", "150 °C": {"r²SCAN+rVV10": 8, "range_over_the_functionals": [5, 9]}, "300 °C": {"r²SCAN+rVV10": 10, "range_over_the_functionals": [8, 11]}}, "in_r²SCAN+rVV10": {"geometry": {"about": "A bond here is a distance within 0.4 Å of the sum of two covalent radii, or 0.3 Å with H.", "binding": "No atom of it is within bonding distance of the surface, and it has no ordinary hydrogen bond.", "pair_that_comes_nearest_to_a_bond_ang": {"adsorbate Ti to surface S": 3.39}, "height_of_its_lowest_O_over_the_outermost_S_ang": 2.66, "its_most_changed_bonds_free_and_adsorbed_ang": {"Ti–O": [[1.804, 1.822], [1.804, 1.792], [1.804, 1.813], [1.804, 1.797]]}, "largest_move_in_the_slab_but_for_H_ang": {"S": 0.01}, "shortest_distance_to_its_periodic_images_ang": 5.63}, "parts_of_the_energy_eV": {"straining_the_slab": 0.0, "straining_the_adsorbate": 0.06, "between_its_periodic_images_without_the_slab": 0.0, "joining_the_two_in_those_shapes": -0.69}, "rVV10's_term_within_the_whole_eV": -0.48, "bader_charges_e": {"net_on_the_adsorbate's_atoms": 0.0}, "dipole_of_the_free_adsorbate_debye": 0.04, "shift_of_the_vacuum_level_on_adsorption_eV": -0.66, "other_relaxed_structures": [{"binding": "Its Ti is near enough to the surface's S for a long or partial bond.", "closest_bonds": ["adsorbate Ti (which had bonds to 4 O) to surface S (which had bonds to 3 Mo), 3.28 Å"], "energy_from_the_same_zero_eV": -0.62}], "structure": {"about": "In Å, from the slab's nearest atom, with z along the outward normal.", "cell_ang": [[12.693, 0.0, 0.0], [-6.346, 10.992, 0.0], [0.0, 0.0, 27.0]], "adsorbate": ["Ti 1.54 -2.87 3.37", "C 4.30 -4.09 3.21", "O 3.11 -3.51 2.74", "H 4.49 -5.03 2.68", "H 5.14 -3.42 3.02", "H 4.24 -4.30 4.28", "C 1.39 -2.61 6.39", "O 1.52 -3.21 5.13", "H 0.58 -3.09 6.95", "H 1.16 -1.54 6.29", "H 2.32 -2.72 6.96", "C 1.83 0.24 3.26", "O 1.37 -1.09 3.23", "H 1.35 0.82 2.47", "H 2.91 0.29 3.12", "H 1.58 0.70 4.22", "C -1.10 -4.26 3.15", "O 0.10 -3.74 2.66", "H -1.92 -3.54 3.00", "H -1.03 -4.49 4.22", "H -1.35 -5.18 2.61"], "nearest_atoms_of_the_slab": ["S 0.00 0.00 0.00", "S 0.01 -5.50 0.00", "S 3.17 -5.49 0.00", "S -1.58 -2.74 0.00", "S 4.76 -2.74 0.00", "S 1.59 2.75 0.00", "S 3.18 0.00 -0.01", "S -3.17 -5.49 0.00", "S 1.59 -2.74 -0.01", "S 6.35 -5.49 0.00"]}}, "orbital_levels_from_the_vacuum_eV": {"about": "A thin slab's edges differ from a thick crystal's, and may be those of either face. An empty level within 1.2 eV of the vacuum is left out.", "r²SCAN+rVV10": {"clean_slab_over_the_whole_zone": {"highest_filled": -6.16, "lowest_empty": -4.4}, "free_adsorbate": {"highest_filled": -6.44, "lowest_empty": -1.54}, "clean_slab_on_the_mesh": {"highest_filled": -6.19, "lowest_empty": -4.34}, "with_the_adsorbate_on_the_mesh": {"highest_filled": -5.52, "lowest_empty": -3.68, "shares_of_those_on_the_adsorbate": [0.02, 0.0]}}, "HSE06": {"clean_slab_over_the_whole_zone": {"highest_filled": -6.38, "lowest_empty": -4.23}, "free_adsorbate": {"highest_filled": -7.28}, "clean_slab_on_the_mesh": {"highest_filled": -6.44, "lowest_empty": -4.16}, "with_the_adsorbate_on_the_mesh": {"highest_filled": -5.82, "lowest_empty": -3.54, "shares_of_those_on_the_adsorbate": [0.0, 0.0]}}}, "runs_below": "They are those on the slab with its adsorbate, and any that ran out of memory. The references' had like inputs, and are left out with their warnings. The first steps were stopped after six on purpose, which the DFT code can call a failure.", "run_times": ["run in the DFT code that needed more memory, 3 runs: 54 to 2,030 s each on 8 vCPUs (AMD EPYC, Intel Xeon).", "relaxations with a learned potential, and not DFT (69 atoms): 34 s on one shared H100.", "search for poses with the learned potential PET-MAD-S 1.6.0 and D3 (69 atoms): 702 s on 16 vCPUs (Intel Xeon).", "r²SCAN+rVV10 first steps from several poses in the DFT code, 3 runs (69 atoms): 249 to 579 s each on 8 vCPUs (AMD EPYC).", "r²SCAN+rVV10 relaxation, 4 runs (69 atoms): 81 to 670 s each on 8 vCPUs (AMD EPYC, Intel Xeon).", "r²SCAN+rVV10 single point (69 atoms): 626 s on 8 vCPUs (AMD EPYC).", "r²SCAN+rVV10 single point (69 atoms): 601 s on 16 vCPUs (Intel Xeon).", "rev-vdW-DF2 and RPBE single points (69 atoms): 101 s on 8 vCPUs (Intel Xeon).", "HSE06 single point (69 atoms): 1,218 s on 8 vCPUs (Intel Xeon).", "ωB97M-V single point (69 atoms): 2,542 s on 16 vCPUs (AMD EPYC)."]}